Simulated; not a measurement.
{"formula": "ZrCo3B2", "space_group": "P6/mmm", "property": "plasma frequency and Fermi velocity", "method": {"name": "r²SCAN", "program": "The DFT code and BoltzTraP2 26.3.1", "known_error": "In our tests on 28 metals, its plasma frequencies missed the measured ones by 13% in the median and were mostly too high, most of all in the magnets Fe and FeSn, at 1.7 and 2.6 times the measured."}, "notes": ["BoltzTraP2 interpolated the bands from 640 irreducible k-points. The sums over the Fermi surface are at 300 K, without spin–orbit coupling. The plasma frequency is Drude's, unscreened. All electrons are taken to have one mean free path λ, which isn't calculated. Correlations that make electrons heavier are left out.", "The remaining notes are on the crystal's structure and ground state.", "A real form can lie above another if it is made at high pressure or temperature. DFT can also misrank two forms, as r²SCAN puts rutile above anatase, and hcp Co above bcc.", "r²SCAN puts the magnetic metals Cr, Fe and Co too low in energy beside many of their compounds, so one that has been made can seem unstable, most of all where that element is among its competing phases."], "caution": "The crystal's structure or ground state is in some doubt; see the notes after the results.", "values": {"plasma_frequency_eV": 4.59, "rms_fermi_velocity_1e5_m_per_s": 3.93, "resistivity_times_mean_free_path_1e-16_ohm_m2": 10.5, "lowest_plasma_frequency_eV": 2.96, "highest_plasma_frequency_eV": 6.75, "resistivity_times_mean_free_path_along_best_axis_1e-16_ohm_m2": 5.01, "resistivity_times_mean_free_path_along_worst_axis_1e-16_ohm_m2": 23.0}, "structure": {"cell": {"a": 4.834, "c": 3.008}, "sites": [["Zr", "1a", 0, 0, 0], ["Co", "3g", 0.5, 0, 0.5], ["B", "2c", "1/3", "2/3", 0]], "relaxed_in": "r²SCAN", "starting_structure": "a calculated one from the Materials Project"}, "ground_state": {"method": "r²SCAN", "program": "dft", "energy_above_hull_meV_per_atom": 57, "magnetic_order": "none"}, "notes_on_the_results": {"notes": ["The plasma frequency is 2.96 eV in the ab plane and 6.75 along c, with a root mean square of 4.59.", "The resistivity times λ is 23.0 × 10⁻¹⁶ Ω m² in the ab plane and 5.01 along c, with a harmonic mean of 10.5.", "The remaining notes are on the crystal's structure and ground state.", "Another structure of this formula, one from the Materials Project in space group R-3m, lies 10 meV per atom below the crystal."]}, "run_times": {"this_property": ["r²SCAN single point with band energies, 4 runs (6 atoms, 832 k-points): from 10 s (bands at 112 k-points) to 13 s (bands at 320 k-points) on 4 vCPUs (AMD EPYC), summing to 44 s.", "r²SCAN single point with band energies (6 atoms, 832 k-points, bands at 640 k-points): 7 s on 16 vCPUs (AMD EPYC).", "BoltzTraP2, band interpolation and Boltzmann transport, 3 runs (6 atoms, 4 bands): from 6 s (112 irreducible k-points) to 8 s (640 irreducible k-points) on 4 vCPUs (AMD EPYC), summing to 20 s.", "Together these used 6.1 vCPU-minutes."]}}